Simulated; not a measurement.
{"formula": "Sr2PtO3", "space_group": "Immm", "property": "spin–orbit splittings at the band edges", "method": {"name": "r²SCAN with spin–orbit coupling", "program": "dft", "known_error": "In our tests on 11 semiconductors with no atom heavier than tellurium, r²SCAN's split-off energies were typically 5% under the measured ones (in Carrier and Wei, arXiv:cond-mat/0403409), while its gaps are usually too narrow, and its spin splittings have had only one test against measurement (Sakano et al., arXiv:1205.3005)."}, "notes": ["The bands, and so the gap, were made self-consistent with spin–orbit coupling, with no atom moved.", "The crystal has an inversion, which with time reversal keeps every level twofold, so no band's spins are split.", "Coordinates of k are in the reciprocal axes of the conventional cell."], "caution": "The crystal's structure or ground state is in some doubt; see the notes after the results.", "values": {"r²SCAN_gap_without_the_coupling_eV": 0.72, "r²SCAN_gap_with_the_coupling_eV": 0.65, "valence_top_at": "zone-boundary point k = (0.5, 0.5, 0)", "conduction_bottom_at": "Γ", "valence_spin_splitting_meV": 0, "valence_spin_splitting_coefficient_α_eV_Å": 0, "conduction_spin_splitting_meV": 0, "conduction_spin_splitting_coefficient_α_eV_Å": 0}, "structure": {"cell": {"a": 3.579, "b": 4.001, "c": 12.78}, "sites": [["Sr", "4i", 0, 0, 0.3532], ["Pt", "2a", 0, 0, 0], ["O", "2d", 0.5, 0, 0.5], ["O", "4i", 0, 0, 0.1611]], "relaxed_in": "r²SCAN", "starting_structure": "a calculated one from the Alexandria database"}, "ground_state": {"method": "r²SCAN", "program": "dft", "energy_above_hull_meV_per_atom": 22, "magnetic_order": "none"}, "notes_on_the_results": {"notes": ["Without the coupling, neither edge is a threefold level that lies clear of the other bands, so no split-off energy is given.", "The remaining notes are on the crystal's structure and ground state.", "In our tests on compounds of Rh, Ir, Pd, Pt or Au with oxygen or a halogen, so narrow a gap in r²SCAN was typically 45 to 65% narrower than HSE06's, which may itself be too wide."]}, "run_times": {"this_property": ["r²SCAN+SOC single point with band energies (6 atoms, 200 k-points, with a search for the band edges over many further k-points): 8 s on 16 vCPUs (AMD EPYC)."]}}